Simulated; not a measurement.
{"formula": "SrCuScSe2S", "space_group": "Cmcm", "property": "point defect", "of": {"defect": "Mg on Sc's site"}, "method": {"name": "r²SCAN supercell at one k-point, searched from several starting structures in PBEsol, corrected for its size, and set against HSE06's band edges", "program": "VASP 6.6.1, with our DFT code for the band edges and the permittivity, and pydefect 0.10.1 for the correction", "known_error": "Twenty-four acceptors' levels were 0.26 eV from measured ones on average, and mostly too deep; formation energies were 0.5 eV off for Schottky and Frenkel pairs, nearly all in halides, and a like calculation of neutral oxygen vacancies was 0.8 eV off."}, "notes": ["Charges from +1 to −1 were calculated, in a supercell of 60 atoms whose images lie 9.9 Å apart. There, at one mean-value k-point, away from Γ, VASP relaxed eight defect structures with PBEsol, and then, with r²SCAN, the best at each charge that the defect held. A relaxation stops, often at its first step in the second functional, once it is predicted to gain under 4 meV more in the first or 8 meV in the second, and that gain is counted. One that runs out of steps may have up to 50 meV left. The size correction (after Kumagai and Oba) uses a static permittivity of 14 to 21 by axis.", "Only the nearest neighbours are listed, so longer bonds may be left out.", "The remaining notes are on the crystal's structure and ground state.", "r²SCAN puts Cu's and Ag's filled d levels too high, so such a compound's gap is typically 0.6 to 1.1 eV too narrow, and can close."], "values": {"host_band_gap_eV": 1.62, "stable_charges": [0, -1], "transition_levels": [{"charges": "0/-1", "above_valence_band_eV": 0.02, "below_conduction_band_eV": 1.59, "kind": "shallow acceptor"}], "formation_energy_with_fermi_level_at_valence_band_top_eV": {"0": 0.92, "-1": 0.94}, "formation_energy_with_fermi_level_in_mid_gap_eV": 0.13, "growth_for_these_energies": {"favours_the_defect": "most", "chemical_potentials_from_elements_at_0_K_eV": {"Mg": -2.69, "Sc": -4.73}, "in_equilibrium_with": ["solid CuSe from our own calculations", "solid MgS from the Materials Project", "solid SrSe from the Materials Project"]}}, "structure": {"cell": {"a": 3.935, "b": 13.292, "c": 9.914}, "sites": [["Sr", "4c", 0, 0.2606, 0.25], ["Cu", "4c", 0, 0.5253, 0.25], ["Sc", "4a", 0, 0, 0], ["Se", "8f", 0, 0.3635, 0.5564], ["S", "4c", 0, 0.9319, 0.25]], "relaxed_in": "r²SCAN", "starting_structure": "a calculated one from the Open Quantum Materials Database"}, "ground_state": {"method": "r²SCAN", "program": "our DFT code", "energy_above_hull_meV_per_atom": 0, "magnetic_order": "none"}, "notes_on_the_results": {"notes": ["Aligned by the mean electrostatic potential, HSE06's valence-band top lies 0.49 eV below r²SCAN's, and its conduction-band bottom 0.15 eV above r²SCAN's, whose gap is 0.98 eV with the supercell's settings. Unless it is said below, a deep level stays put while those edges move, so its depth changes by that edge's shift.", "The level (0/−1) is shallow: no deeper state of its hole was found by a search that began in PBEsol, and a hydrogen-like model with a calculated band mass of 0.54 free-electron masses binds it by roughly 0.023 eV.", "At a charge of −1, it has 2 S at 2.64 Å, 4 Se at 2.74 Å and 4 Cu at 3.21 Å, where Sc had 2 S at 2.64 Å, 4 Se at 2.73 Å and 4 Cu at 3.18 Å.", "With the Fermi level less than 0.67 eV below the conduction-band bottom its energy is below zero, so it would form until it had pushed the Fermi level back."]}, "run_times": {"this_property": ["Our DFT code, r²SCAN single point (12 atoms, 48 k-points): 14 s on 4 vCPUs (Intel Xeon).", "Our DFT code, HSE06 single point with band energies (12 atoms, 81 k-points, bands at 1 k-point): 94 s on 16 vCPUs (AMD EPYC).", "Our DFT code, r²SCAN single point with band energies (12 atoms, 96 k-points, bands at 4 k-points): 33 s on 4 vCPUs (Intel Xeon).", "Our DFT code, r²SCAN DFPT Γ-point phonons, permittivity and Born charges with their ground state (12 atoms, 96 k-points, further k-points of its own for the field's response): 53 s on 16 vCPUs (AMD EPYC).", "pydefect, finite-size charge corrections, 8 runs: 2 to 3 s each on 4 vCPUs, summing to 18 s.", "Its runs, timed or not, include those on the perfect crystal, and any on an element, but not those behind its hull of competing phases."]}}